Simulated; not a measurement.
{"formula": "Mg6CdZnO8", "space_group": "P4/mmm", "property": "quasiparticle band gap", "method": {"name": "G₀W₀ from r²SCAN with the DFT code's correction for the incomplete basis and the self-energy's off-diagonal terms, without phonons or spin–orbit coupling, but for the values that name the coupling", "program": "The DFT code, with the basis correction and the off-diagonal terms from", "known_error": "In our tests on 8 compounds of Zn, G₀W₀ from r²SCAN with the basis correction and the self-energy's diagonal alone missed 4 measured band gaps by 0.3 eV on average (by 11% in the median) and by 0.6 at worst, and was too wide in 3 and too narrow in 1. It lay from 0.13 eV below to 1.20 eV above the 4 measured optical gaps, which excitons can lower, and differed from them by 18% in the median. Spin–orbit coupling was included in those tests. This record also has the off-diagonal terms, which usually narrow the gaps of Zn's oxides. With them and with spin–orbit coupling, in 3 compounds of Zn, G₀W₀ from r²SCAN missed 3 measured band gaps by 0.2 eV on average (by 9% in the median) and by 0.3 at worst, and was too wide in 2 and too narrow in 1."}, "notes": ["Whether the gap is direct is left open, since the calculated cell is nearly 8 copies of a smaller one, whose bands it folds together.", "For the gap with spin–orbit coupling, each band edge is moved as the coupling moves it in r²SCAN.", "Excitons absorb light below this gap: by some tens of meV in a covalent semiconductor, by up to several tenths of an eV in an oxide, and by 1 to 4 eV where molecular ions or separate groups, such as NO₂⁻ or VO₄³⁻, hold them."], "values": {"band_gap_eV": 3.95, "gap_type": null, "least_direct_gap_eV": null, "numerical_error_eV": 0.31, "quasiparticle_weight_at_valence_top": 0.8, "quasiparticle_weight_at_conduction_bottom": 0.84, "gap_between_the_same_states_in_r²SCAN_eV": 2.02, "gap_between_the_same_states_with_bare_exchange_eV": 10.8, "band_gap_with_spin_orbit_eV": 3.94}, "structure": {"cell": {"a": 4.311, "c": 8.585}, "sites": [["Mg", "1a", 0, 0, 0], ["Mg", "1c", 0.5, 0.5, 0], ["Mg", "4i", 0, 0.5, 0.2446], ["Cd", "1b", 0, 0, 0.5], ["Zn", "1d", 0.5, 0.5, 0.5], ["O", "2e", 0, 0.5, 0.5], ["O", "2f", 0, 0.5, 0], ["O", "2g", 0, 0, 0.2336], ["O", "2h", 0.5, 0.5, 0.2478]], "relaxed_in": "r²SCAN", "starting_structure": "a calculated one from the Alexandria database"}, "ground_state": {"method": "r²SCAN", "program": "dft", "energy_above_hull_meV_per_atom": 77, "band_gap_eV": 2.02, "magnetic_order": "none"}, "notes_on_the_results": {"notes": ["On 64 k-points, with the screening and the empty bands cut off at 100 eV, G₀W₀'s gap is an unconverged 3.21 eV between the two states that form the edges with the basis correction, but before the bands mix. Extrapolating the mesh, from 32 and 64 points, changes that by −0.01 eV. The DFT code's own correction for the incomplete basis, taken from two further runs on that finer mesh, one without it and one with it and with the program's own choice of bands and screening cutoff, changes it by +0.77 eV. The self-energy's off-diagonal terms, which let the bands mix, are from one more run on that mesh, and change the gap by −0.02 eV. The numerical error is about ±0.31 eV, mostly from the basis. The basis's share of that error isn't measured for this crystal, but is taken as 40% of the correction, and at least 0.25 eV. That of the mixing isn't estimated, and is left out.", "Where r²SCAN mixes Zn's filled 3d levels into the valence top, the off-diagonal terms can undo part of that and raise the top, though no second code has checked by how much.", "The weights Z, the gaps between the same states and any remark on the bands' order are for the states before they mix.", "The compact d levels of Cd and Zn converge very slowly with the basis in GW, so where they form a band edge, the gap rests on the DFT code's correction for that basis, and may be off by a few tenths of an eV. Its accuracy isn't established for Cd and Zn, where the error may be larger.", "Spin–orbit coupling changes r²SCAN's gap by under 0.02 eV.", "The quasiparticle equation is linearised, but for the off-diagonal terms' effect, which is the difference between its roots with and without them. The weights Z are from the runs without the basis correction.", "The DFT code gives the quasiparticle levels and their correction for the basis, and our own scripts extrapolate them in k-points and interpolate them onto a denser mesh of k-points."]}, "run_times": {"this_property": ["G₀W₀@r²SCAN quasiparticle energies with their ground state (16 atoms, 32 k-points, 432 bands, 100 eV screening cutoff): 27 s on 4 vCPUs (Intel Xeon).", "G₀W₀@r²SCAN quasiparticle energies with their ground state (16 atoms, 64 k-points, 432 bands, 100 eV screening cutoff): 15 s on 16 vCPUs (Intel Xeon).", "r²SCAN single point with band energies (16 atoms, 64 k-points, bands at 8 k-points): 8 s on 4 vCPUs (Intel Xeon).", "G₀W₀@r²SCAN quasiparticle energies without the basis correction, with their ground state (16 atoms, 64 k-points, 432 bands, 100 eV screening cutoff): 95 s on 4 vCPUs (Intel Xeon).", "G₀W₀@r²SCAN quasiparticle energies with the basis correction, with their ground state (16 atoms, 64 k-points, 305 bands, 100 eV screening cutoff): 1.7 min on 4 vCPUs (Intel Xeon).", "G₀W₀@r²SCAN quasiparticle energies with the basis correction and off-diagonal terms, with their ground state (16 atoms, 64 k-points, 305 bands, 100 eV screening cutoff): 77 s on 4 vCPUs (Intel Xeon).", "r²SCAN+SOC single point with band energies (16 atoms, 64 k-points, with a search for the band edges over many further k-points): 8 s on 16 vCPUs (Intel Xeon).", "Together these used 27 vCPU-minutes."]}}